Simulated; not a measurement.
{"material": "β-Ga₂O₃/β-Al₀.₇₅In₀.₂₅GaO₃ on β-Ga₂O₃(−201)", "family": "junctions of β-Ga₂O₃'s alloys", "design": {"substrate": "beta-Ga2O3", "face": "-201", "first": "beta-Ga2O3", "second": "beta-Al0.75In0.25GaO3"}, "junction": "β-Ga₂O₃/β-Al₀.₇₅In₀.₂₅GaO₃ on β-Ga₂O₃(−201)", "structure": "β-gallia", "substrate": "β-Ga₂O₃", "face": "(−201)", "method": {"program": "dft", "version": "0.2.0 for most permittivities and relaxations of superlattices", "settings": "PAW at 520 eV. Each layer is relaxed in r²SCAN as a strained bulk crystal. Its band edges are those of a dielectric-dependent hybrid, which is PBE0 with its share of exact exchange set once to the inverse of the layer's electronic permittivity in r²SCAN. r²SCAN adds the shifts from a finer k-mesh and from spin–orbit coupling. The potentials at the atoms of an r²SCAN superlattice line up the two layers, whose middles are held while the interfaces relax, and the barriers are the mean of its two interfaces'."}, "check_against_measurements": {"summary": "The barrier for electrons was compared with 10 measured junctions of β-(Al,Ga)₂O₃ on β-Ga₂O₃ (Bhuiyan et al., 2020, 2021 and 2023; Wakabayashi et al., 2018), each a valence offset from photoemission plus measured gaps, with up to 52% Al, which was rounded to eighths. Its mean error was 0.07 eV in a value and 0.12 eV in a change between two junctions, but nine of the ten come from one laboratory and are uncertain by 0.15 to 0.2 eV, and four are on (100), which isn't offered here since its calculated value depends by up to 0.2 eV on where the alloy's cell is cut. The barrier for holes, on which the type of alignment rests, failed its check, and the face's effect, alloys with In or more Al, other substrates and the gaps are unchecked.", "properties": {"barrier for electrons": {"bar": "met", "least_change_taken_as_resolved": "0.2 eV"}}, "failed": {"barrier for holes": "an error in a change of 0.133 eV, against a bar of 0.06 and 0.125 for predicting no change"}}, "warnings": "An alloy is one small ordered cell, the interfaces are undoped, and the atoms don't vibrate. Whether a layer could be grown, or would relax its strain, separate or take another structure, is untested.", "definitions": "The barrier for electrons is the second layer's conduction edge less the first's, and that for holes is the first's valence edge less the second's. Of the four methods, the last is the result, and the only one that the check against measurements speaks of. The substrate only sets the lattice in the plane. Strain is positive under tension, against a lattice that in an alloy is interpolated linearly between calculated ones.", "barriers_from_the_first_layer_into_the_second_eV": {"r²SCAN": {"electrons": 0.518, "holes": -0.218}, "HSE06": {"electrons": 0.464, "holes": -0.209}, "dielectric-dependent hybrid": {"electrons": 0.544, "holes": -0.067}, "that hybrid with spin–orbit coupling": {"electrons": 0.544, "holes": -0.067}}, "calculated_alignment": "between straddling and staggered, as one barrier is under 0.1 eV", "layers": [{"material": "β-Ga₂O₃", "is_an_ordered_model_of_an_alloy": false, "strains_along_the_cell_vectors_in_the_plane_percent": [0.0, 0.0], "principal_strains_in_the_plane_percent": [0.0, 0.0], "strain_along_the_growth_percent": -0.01, "mean_bonds_A": {"Ga–O": 1.998, "Ga–O in tetrahedra": 1.844}, "electronic_permittivity_r2scan": 3.77, "share_of_exact_exchange": 0.265, "orbitals_of_the_edges_r2scan": {"valence": {"O 2p": 0.986, "Ga 4p": 0.005, "Ga 3d": 0.007}, "conduction": {"O 2s": 0.318, "O 2p": 0.009, "Ga 4s": 0.66, "Ga 4p": 0.012}}, "gap_eV": {"r²SCAN": 3.023, "HSE06": 4.173, "dielectric-dependent hybrid": 5.05, "that hybrid with spin–orbit coupling": 5.05}, "structure_before_relaxing_A": {"symbols": ["O", "O", "O", "O", "O", "O", "O", "O", "O", "O", "O", "O", "Ga", "Ga", "Ga", "Ga", "Ga", "Ga", "Ga", "Ga"], "cell": [[14.736743, 0.0, 0.0], [0.0, 3.039, 0.0], [3.426622, 0.0, 4.690708]], "positions": [[3.293034, 0.0, 1.017884], [10.661405, 1.5195, 1.017884], [13.059038, 0.0, 1.031956], [5.690666, 1.5195, 1.031956], [8.21748, 0.0, 1.243038], [15.585851, 1.5195, 1.243038], [9.945886, 0.0, 3.44767], [2.577514, 1.5195, 3.44767], [5.104328, 0.0, 3.658752], [12.4727, 1.5195, 3.658752], [14.870332, 0.0, 3.672824], [7.50196, 1.5195, 3.672824], [5.031053, 0.0, 0.028144], [12.399424, 1.5195, 0.028144], [13.132313, 0.0, 4.662564], [5.763942, 1.5195, 4.662564], [14.729686, 0.0, 1.805923], [7.361314, 1.5195, 1.805923], [3.43368, 0.0, 2.884785], [10.802051, 1.5195, 2.884785]]}, "structure_after_relaxing_A": {"symbols": ["O", "O", "O", "O", "O", "O", "O", "O", "O", "O", "O", "O", "Ga", "Ga", "Ga", "Ga", "Ga", "Ga", "Ga", "Ga"], "cell": [[14.736743, 0.0, 0.0], [0.0, 3.039, 0.0], [3.426225, 0.0, 4.690446]], "positions": [[3.297421, 0.0, 1.017088], [10.665793, 1.5195, 1.017088], [13.067988, 0.0, 1.028597], [5.699616, 1.5195, 1.028597], [8.21696, 0.0, 1.236685], [15.585331, 1.5195, 1.236685], [9.946008, 0.0, 3.453761], [2.577637, 1.5195, 3.453761], [5.09498, 0.0, 3.661849], [12.463352, 1.5195, 3.661849], [14.865547, 0.0, 3.673358], [7.497175, 1.5195, 3.673358], [5.039426, 0.0, 0.014017], [12.407798, 1.5195, 0.014017], [13.123541, 0.0, 4.676429], [5.75517, 1.5195, 4.676429], [14.726074, 0.0, 1.811683], [7.357702, 1.5195, 1.811683], [3.436894, 0.0, 2.878763], [10.805266, 1.5195, 2.878763]]}}, {"material": "β-Al₀.₇₅In₀.₂₅GaO₃", "is_an_ordered_model_of_an_alloy": true, "strains_along_the_cell_vectors_in_the_plane_percent": [-0.35, 0.07], "principal_strains_in_the_plane_percent": [-0.35, 0.07], "strain_along_the_growth_percent": 0.08, "mean_bonds_A": {"In–O": 2.132, "Al–O": 1.95, "Ga–O in tetrahedra": 1.846}, "electronic_permittivity_r2scan": 3.5, "share_of_exact_exchange": 0.286, "orbitals_of_the_edges_r2scan": {"valence": {"O 2p": 0.982, "Ga 3d": 0.009}, "conduction": {"O 2s": 0.293, "O 2p": 0.071, "In 5s": 0.152, "Al 3s": 0.124, "Ga 4s": 0.344, "Ga 4p": 0.009}}, "gap_eV": {"r²SCAN": 3.323, "HSE06": 4.428, "dielectric-dependent hybrid": 5.526, "that hybrid with spin–orbit coupling": 5.527}, "structure_before_relaxing_A": {"symbols": ["O", "O", "O", "O", "O", "O", "O", "O", "O", "O", "O", "O", "In", "Al", "Al", "Al", "Ga", "Ga", "Ga", "Ga"], "cell": [[14.736743, 0.0, 0.0], [0.0, 3.039, 0.0], [3.422588, 0.0, 4.676211]], "positions": [[3.292158, 0.0, 1.014738], [10.66053, 1.5195, 1.014738], [13.05815, 0.0, 1.028766], [5.689778, 1.5195, 1.028766], [8.216411, 0.0, 1.239196], [15.584782, 1.5195, 1.239196], [9.942921, 0.0, 3.437015], [2.574549, 1.5195, 3.437015], [5.101181, 0.0, 3.647445], [12.469553, 1.5195, 3.647445], [14.867173, 0.0, 3.661473], [7.498801, 1.5195, 3.661473], [5.031028, 0.0, 0.028057], [12.3994, 1.5195, 0.028057], [13.128303, 0.0, 4.648154], [5.759931, 1.5195, 4.648154], [14.728133, 0.0, 1.800341], [7.359761, 1.5195, 1.800341], [3.431198, 0.0, 2.87587], [10.79957, 1.5195, 2.87587]]}, "structure_after_relaxing_A": {"symbols": ["O", "O", "O", "O", "O", "O", "O", "O", "O", "O", "O", "O", "In", "Al", "Al", "Al", "Ga", "Ga", "Ga", "Ga"], "cell": [[14.736743, 0.0, 0.0], [0.0, 3.039, 0.0], [3.466158, 0.0, 4.676155]], "positions": [[3.111278, 0.0, 1.039505], [10.739568, 1.5195, 0.947756], [13.016521, 0.0, 0.985783], [5.78249, 1.5195, 1.181574], [8.375839, 0.0, 1.210131], [15.530991, 1.5195, 1.225555], [10.169881, 0.0, 3.357777], [2.509757, 1.5195, 3.48436], [4.998786, 0.0, 3.752545], [12.622782, 1.5195, 3.706159], [14.904583, 0.0, 3.676283], [7.354487, 1.5195, 3.623778], [5.032727, 0.0, -0.010642], [12.382154, 1.5195, -0.012887], [13.26635, 0.0, 4.659876], [5.660214, 1.5195, 4.67245], [14.67696, 0.0, 1.803752], [7.489216, 1.5195, 1.767479], [3.36806, 0.0, 2.897434], [11.036377, 1.5195, 2.792878]]}}], "superlattice": {"thicknesses_A": {"β-Al₀.₇₅In₀.₂₅GaO₃": 14.0, "β-Ga₂O₃": 14.1}, "atoms_held": [1, 4, 7, 10, 13, 16, 19, 22, 25, 28, 31, 34, 37, 40, 43, 46, 49, 52, 55, 58, 61, 64, 67, 70, 73, 76, 79, 82, 85, 88, 91, 94, 97, 100, 103, 106, 109, 112, 115, 118], "structure_before_relaxing_A": {"symbols": ["O", "O", "O", "O", "O", "O", "O", "O", "O", "O", "O", "O", "O", "O", "O", "O", "O", "O", "O", "O", "O", "O", "O", "O", "O", "O", "O", "O", "O", "O", "O", "O", "O", "O", "O", "O", "In", "In", "In", "Al", "Al", "Al", "Al", "Al", "Al", "Al", "Al", "Al", "Ga", "Ga", "Ga", "Ga", "Ga", "Ga", "Ga", "Ga", "Ga", "Ga", "Ga", "Ga", "O", "O", "O", "O", "O", "O", "O", "O", "O", "O", "O", "O", "O", "O", "O", "O", "O", "O", "O", "O", "O", "O", "O", "O", "O", "O", "O", "O", "O", "O", "O", "O", "O", "O", "O", "O", "Ga", "Ga", "Ga", "Ga", "Ga", "Ga", "Ga", "Ga", "Ga", "Ga", "Ga", "Ga", "Ga", "Ga", "Ga", "Ga", "Ga", "Ga", "Ga", "Ga", "Ga", "Ga", "Ga", "Ga"], "cell": [[14.736743, 0.0, 0.0], [0.0, 3.039, 0.0], [5.940406, 0.0, 28.099803]], "positions": [[3.111277, 0.0, 1.039505], [6.577435, 0.0, 5.71566], [10.043593, 0.0, 10.391815], [10.739567, 1.5195, 0.947756], [14.205725, 1.5195, 5.623911], [2.93514, 1.5195, 10.300066], [13.01652, 0.0, 0.985783], [1.745935, 0.0, 5.661938], [5.212093, 0.0, 10.338093], [5.782489, 1.5195, 1.181574], [9.248647, 1.5195, 5.857729], [12.714805, 1.5195, 10.533884], [8.375838, 0.0, 1.210131], [11.841996, 0.0, 5.886286], [15.308154, 0.0, 10.562441], [0.794247, 1.5195, 1.225555], [4.260405, 1.5195, 5.90171], [7.726563, 1.5195, 10.577865], [10.16988, 0.0, 3.357777], [13.636038, 0.0, 8.033932], [17.102196, 0.0, 12.710087], [2.509756, 1.5195, 3.48436], [5.975914, 1.5195, 8.160515], [9.442072, 1.5195, 12.83667], [4.998785, 0.0, 3.752545], [8.464943, 0.0, 8.4287], [11.931101, 0.0, 13.104855], [12.622781, 1.5195, 3.706159], [16.088939, 1.5195, 8.382314], [4.818354, 1.5195, 13.058469], [14.904582, 0.0, 3.676283], [3.633997, 0.0, 8.352438], [7.100155, 0.0, 13.028593], [7.354486, 1.5195, 3.623778], [10.820644, 1.5195, 8.299933], [14.286802, 1.5195, 12.976088], [10.973132, 0.0, 28.089161], [8.498884, 0.0, 4.665513], [11.965042, 0.0, 9.341668], [18.322559, 1.5195, 28.086916], [1.111568, 1.5195, 4.663268], [4.577726, 1.5195, 9.339423], [13.266349, 0.0, 4.659876], [1.995764, 0.0, 9.336031], [5.461922, 0.0, 14.012186], [5.660213, 1.5195, 4.67245], [9.126371, 1.5195, 9.348605], [12.592529, 1.5195, 14.02476], [14.676959, 0.0, 1.803752], [3.406374, 0.0, 6.479907], [6.872532, 0.0, 11.156062], [7.489215, 1.5195, 1.767479], [10.955373, 1.5195, 6.443634], [14.421531, 1.5195, 11.119789], [3.368059, 0.0, 2.897434], [6.834217, 0.0, 7.573589], [10.300375, 0.0, 12.249744], [11.036376, 1.5195, 2.792878], [14.502534, 1.5195, 7.469033], [3.231949, 1.5195, 12.145188], [13.695895, 0.0, 15.045553], [17.12212, 0.0, 19.735999], [5.811602, 0.0, 24.426445], [6.327524, 1.5195, 15.045553], [9.753749, 1.5195, 19.735999], [13.179974, 1.5195, 24.426445], [8.729719, 0.0, 15.057062], [12.155944, 0.0, 19.747508], [15.582169, 0.0, 24.437954], [16.09809, 1.5195, 15.057062], [4.787572, 1.5195, 19.747508], [8.213797, 1.5195, 24.437954], [3.878691, 0.0, 15.26515], [7.304916, 0.0, 19.955596], [10.731141, 0.0, 24.646042], [11.247062, 1.5195, 15.26515], [14.673287, 1.5195, 19.955596], [18.099512, 1.5195, 24.646042], [5.607739, 0.0, 17.482226], [9.033964, 0.0, 22.172672], [12.460189, 0.0, 26.863118], [12.976111, 1.5195, 17.482226], [16.402336, 1.5195, 22.172672], [19.828561, 1.5195, 26.863118], [15.493454, 0.0, 17.690314], [18.919679, 0.0, 22.38076], [7.609161, 0.0, 27.071206], [8.125083, 1.5195, 17.690314], [11.551308, 1.5195, 22.38076], [14.977533, 1.5195, 27.071206], [10.527278, 0.0, 17.701823], [13.953503, 0.0, 22.392269], [17.379728, 0.0, 27.082715], [17.895649, 1.5195, 17.701823], [6.585131, 1.5195, 22.392269], [10.011356, 1.5195, 27.082715], [15.4379, 0.0, 14.042482], [4.127382, 0.0, 18.732928], [7.553607, 0.0, 23.423374], [8.069529, 1.5195, 14.042482], [11.495754, 1.5195, 18.732928], [14.921979, 1.5195, 23.423374], [8.785272, 0.0, 18.704894], [12.211497, 0.0, 23.39534], [15.637722, 0.0, 28.085786], [16.153644, 1.5195, 18.704894], [19.579869, 1.5195, 23.39534], [8.269351, 1.5195, 28.085786], [10.387805, 0.0, 15.840148], [13.81403, 0.0, 20.530594], [17.240255, 0.0, 25.22104], [17.756176, 1.5195, 15.840148], [6.445658, 1.5195, 20.530594], [9.871883, 1.5195, 25.22104], [13.835368, 0.0, 16.907228], [17.261593, 0.0, 21.597674], [5.951075, 0.0, 26.28812], [6.466997, 1.5195, 16.907228], [9.893222, 1.5195, 21.597674], [13.319447, 1.5195, 26.28812]]}, "structure_after_relaxing_A": {"symbols": ["O", "O", "O", "O", "O", "O", "O", "O", "O", "O", "O", "O", "O", "O", "O", "O", "O", "O", "O", "O", "O", "O", "O", "O", "O", "O", "O", "O", "O", "O", "O", "O", "O", "O", "O", "O", "In", "In", "In", "Al", "Al", "Al", "Al", "Al", "Al", "Al", "Al", "Al", "Ga", "Ga", "Ga", "Ga", "Ga", "Ga", "Ga", "Ga", "Ga", "Ga", "Ga", "Ga", "O", "O", "O", "O", "O", "O", "O", "O", "O", "O", "O", "O", "O", "O", "O", "O", "O", "O", "O", "O", "O", "O", "O", "O", "O", "O", "O", "O", "O", "O", "O", "O", "O", "O", "O", "O", "Ga", "Ga", "Ga", "Ga", "Ga", "Ga", "Ga", "Ga", "Ga", "Ga", "Ga", "Ga", "Ga", "Ga", "Ga", "Ga", "Ga", "Ga", "Ga", "Ga", "Ga", "Ga", "Ga", "Ga"], "cell": [[14.736743, 0.0, 0.0], [0.0, 3.039, 0.0], [5.940406, 0.0, 28.099803]], "positions": [[3.152658, 0.0, 1.074065], [6.577435, 0.0, 5.71566], [10.06015, 0.0, 10.389663], [10.796484, 1.5195, 0.961608], [14.205725, 1.5195, 5.623911], [2.924266, 1.5195, 10.337775], [13.041103, 0.0, 0.97142], [1.745935, 0.0, 5.661938], [5.224141, 0.0, 10.322628], [5.748795, 1.5195, 1.187116], [9.248647, 1.5195, 5.857729], [12.742137, 1.5195, 10.560263], [8.326699, 0.0, 1.252776], [11.841996, 0.0, 5.886286], [15.302, 0.0, 10.547655], [0.759073, 1.5195, 1.260961], [4.260405, 1.5195, 5.90171], [7.737349, 1.5195, 10.593287], [10.171922, 0.0, 3.358653], [13.636038, 0.0, 8.033932], [16.910936, 0.0, 12.78176], [2.511188, 1.5195, 3.488967], [5.975914, 1.5195, 8.160515], [9.502393, 1.5195, 12.823055], [5.01333, 0.0, 3.764642], [8.464943, 0.0, 8.4287], [12.016619, 0.0, 13.085308], [12.636485, 1.5195, 3.705436], [16.088939, 1.5195, 8.382314], [4.690051, 1.5195, 13.070648], [14.907697, 0.0, 3.694806], [3.633997, 0.0, 8.352438], [7.000126, 0.0, 13.034648], [7.346147, 1.5195, 3.643499], [10.820644, 1.5195, 8.299933], [14.423633, 1.5195, 13.038839], [10.977698, 0.0, 28.070157], [8.498884, 0.0, 4.665513], [11.982875, 0.0, 9.359989], [18.371087, 1.5195, 28.077292], [1.111568, 1.5195, 4.663268], [4.581296, 1.5195, 9.364549], [13.270525, 0.0, 4.67772], [1.995764, 0.0, 9.336031], [5.348368, 0.0, 14.018327], [5.668378, 1.5195, 4.693117], [9.126371, 1.5195, 9.348605], [12.702422, 1.5195, 13.995045], [14.659053, 0.0, 1.841424], [3.406374, 0.0, 6.479907], [6.869066, 0.0, 11.15575], [7.441397, 1.5195, 1.794658], [10.955373, 1.5195, 6.443634], [14.455374, 1.5195, 11.170414], [3.385329, 0.0, 2.928329], [6.834217, 0.0, 7.573589], [10.364335, 0.0, 12.245311], [11.044193, 1.5195, 2.809135], [14.502534, 1.5195, 7.469033], [3.064661, 1.5195, 12.216804], [13.650528, 0.0, 15.013316], [17.12212, 0.0, 19.735999], [5.794379, 0.0, 24.430353], [6.27028, 1.5195, 15.031108], [9.753749, 1.5195, 19.735999], [13.194116, 1.5195, 24.387014], [8.711228, 0.0, 15.065499], [12.155944, 0.0, 19.747508], [15.567878, 0.0, 24.453919], [16.10968, 1.5195, 15.056284], [4.787572, 1.5195, 19.747508], [8.18758, 1.5195, 24.412803], [3.918934, 0.0, 15.228292], [7.304916, 0.0, 19.955596], [10.742126, 0.0, 24.659955], [11.283341, 1.5195, 15.236682], [14.673287, 1.5195, 19.955596], [18.086119, 1.5195, 24.629671], [5.603368, 0.0, 17.481179], [9.033964, 0.0, 22.172672], [12.653667, 0.0, 26.79492], [12.974494, 1.5195, 17.479334], [16.402336, 1.5195, 22.172672], [19.769947, 1.5195, 26.878405], [15.476036, 0.0, 17.68131], [18.919679, 0.0, 22.38076], [7.521201, 0.0, 27.0982], [8.109432, 1.5195, 17.689728], [11.551308, 1.5195, 22.38076], [15.108775, 1.5195, 27.061569], [10.524423, 0.0, 17.683667], [13.953503, 0.0, 22.392269], [17.473881, 0.0, 27.077256], [17.894686, 1.5195, 17.684857], [6.585131, 1.5195, 22.392269], [9.867295, 1.5195, 27.013181], [15.423135, 0.0, 14.053397], [4.127382, 0.0, 18.732928], [7.534516, 0.0, 23.403898], [8.023729, 1.5195, 14.050908], [11.495754, 1.5195, 18.732928], [14.924478, 1.5195, 23.397243], [8.783533, 0.0, 18.686663], [12.211497, 0.0, 23.39534], [15.743274, 0.0, 28.085785], [16.144971, 1.5195, 18.683352], [19.579869, 1.5195, 23.39534], [8.156897, 1.5195, 28.117834], [10.404062, 0.0, 15.804319], [13.81403, 0.0, 20.530594], [17.239337, 0.0, 25.223878], [17.788568, 1.5195, 15.812602], [6.445658, 1.5195, 20.530594], [9.841123, 1.5195, 25.162617], [13.817879, 0.0, 16.877782], [17.261593, 0.0, 21.597674], [5.886584, 0.0, 26.292956], [6.455615, 1.5195, 16.891587], [9.893222, 1.5195, 21.597674], [13.490567, 1.5195, 26.214735]]}}, "run_times": ["r²SCAN relaxation of a strained layer in the DFT code, 2 runs (20 atoms): 19 to 77 s each on 16 vCPUs (AMD EPYC).", "r²SCAN bands and permittivity of a strained layer in the DFT code, 2 runs (20 atoms): 196 to 299 s each on 16 vCPUs (AMD EPYC).", "r²SCAN, HSE06, dielectric-dependent hybrid and spin–orbit levels of a strained layer in the DFT code, 2 runs (20 atoms): 43 to 56 s each on 16 vCPUs (AMD EPYC, Intel Xeon).", "r²SCAN relaxation of the superlattice (120 atoms): 61 s on 16 vCPUs (AMD EPYC)."]}